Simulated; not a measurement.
{"material": "amorphous Sn₅₃Si₂₇Ga₂₀ oxide", "nominal_atomic_percent": {"Ga": 6.9, "O": 65.52, "Si": 9.31, "Sn": 18.28}, "how_its_cells_were_made": "The learned potential PET-MAD-S 1.6 cooled 6 melts of about 100 atoms (starting temperature 3600 to 4100 K) at 79 to 90 K/ps, with its pressure corrected to DFT's, to 45% of their starting temperature, and then to 300 K in a few ps. VASP, in r²SCAN+rVV10 without spin, then relaxed each glass's atoms and volume at 0 K. Springs kept the hot anions from pairing. So fast a quench leaves more disorder than a real glass has, and the composition may really crystallise or unmix.", "cell": "Number 5 of 6. One cell's values scatter about the glass's.", "atoms_in_the_cell": {"Ga": 6, "O": 65, "Si": 9, "Sn": 19}, "structure": {"method": "A learned potential's quench, last relaxed in r²SCAN+rVV10 by our DFT code.", "cubic_cell_side_angstrom": 10.97, "positions_angstrom": {"Ga": [[6.37, 3.99, 10.12], [9.02, 1.69, 4.09], [7.21, 4.52, 2.26], [3.18, 5.13, 9.73], [9.11, 5.84, 0.4], [0.87, 6.91, 0.34]], "O": [[3.35, 1.45, 7.73], [6.57, 7.13, 8.43], [0.59, 7.06, 7.0], [1.52, 8.1, 10.11], [6.75, 4.41, 8.1], [0.32, 4.51, 6.74], [7.46, 2.53, 10.37], [6.62, 0.09, 7.77], [10.55, 2.43, 10.78], [2.37, 5.42, 0.4], [3.38, 9.61, 9.03], [3.33, 6.58, 8.71], [9.29, 10.71, 4.18], [0.83, 4.18, 2.47], [5.72, 7.72, 2.43], [8.24, 0.32, 0.49], [9.09, 3.24, 7.34], [10.1, 1.83, 2.58], [0.52, 2.0, 7.35], [1.98, 3.63, 9.48], [3.14, 8.24, 6.02], [8.74, 4.17, 1.3], [4.86, 2.01, 2.56], [5.23, 5.99, 6.09], [8.02, 4.56, 5.2], [1.81, 0.97, 10.02], [1.65, 5.74, 4.87], [2.75, 9.8, 0.74], [5.77, 4.07, 1.0], [7.6, 2.41, 2.82], [10.4, 2.68, 5.02], [1.23, 10.48, 7.12], [0.0, 10.04, 2.18], [3.96, 10.85, 5.8], [4.06, 7.85, 0.16], [4.63, 3.96, 9.44], [5.47, 2.8, 5.84], [6.04, 4.75, 3.57], [8.11, 8.86, 2.69], [7.79, 6.33, 1.74], [1.67, 7.33, 2.03], [10.85, 5.32, 0.03], [0.25, 8.88, 4.61], [3.67, 9.77, 3.37], [3.45, 2.85, 0.55], [10.74, 10.48, 10.52], [6.06, 10.88, 4.17], [5.12, 0.94, 9.66], [8.41, 9.17, 6.31], [7.29, 8.53, 0.35], [7.72, 1.66, 5.34], [2.32, 2.54, 4.93], [9.14, 1.02, 8.57], [8.26, 9.68, 9.34], [5.29, 8.99, 7.48], [10.06, 6.19, 5.04], [9.96, 7.61, 0.39], [8.58, 6.2, 7.2], [3.55, 4.23, 2.74], [7.59, 7.09, 4.74], [3.71, 6.86, 3.52], [5.64, 8.66, 4.91], [1.58, 1.77, 1.71], [0.9, 0.43, 4.32], [7.87, 5.46, 9.96]], "Si": [[10.84, 10.22, 3.8], [8.54, 6.04, 5.54], [4.69, 9.98, 4.59], [7.52, 5.83, 8.38], [10.51, 3.12, 6.62], [4.42, 3.34, 1.75], [2.96, 8.77, 10.32], [0.43, 5.87, 5.9], [7.19, 7.85, 1.78]], "Sn": [[3.63, 8.27, 2.07], [2.08, 1.04, 6.16], [7.29, 3.28, 6.5], [6.02, 1.98, 4.12], [4.57, 10.81, 7.95], [7.43, 0.7, 9.52], [1.28, 8.71, 6.28], [9.11, 9.41, 0.21], [2.2, 5.62, 3.01], [0.93, 2.39, 3.51], [4.34, 7.25, 7.24], [10.95, 1.12, 9.17], [7.25, 8.97, 7.84], [7.65, 9.35, 4.53], [1.14, 3.7, 0.43], [3.49, 2.2, 9.63], [5.58, 6.55, 4.24], [1.21, 0.04, 0.87], [8.85, 2.21, 1.02]]}}, "density": {"method": "The volume that VASP's r²SCAN+rVV10 gave after the learned potential's quench.", "known_error": "It was 4% from the measured density (root mean square) in 45 oxide glasses and dense films.", "g_per_cm3": 4.99}, "thermal_conductivity": {"method": "Calculated by the harmonic theory of Allen and Feldman, in r²SCAN+rVV10 without spin, by our plane-wave PAW DFT code. That relaxed the cell's atoms again at its volume, to 0.003 eV/Å, and found its force constants by perturbation theory, at 500 eV and Γ. They were interpolated to 4×4×4 wavevectors, with the long-ranged forces of the Born charges. A mode's diffusivity sums its couplings to the others by the heat flux, and we gave that sum's delta function a Gaussian's standard deviation of 1.2 meV, which is four spacings of the lower half of the modes. The modes have Bose–Einstein statistics, and the structure is frozen at every temperature. Anharmonicity, the long free paths of sound waves, any electrons' heat and a film's interfaces are left out.", "known_error": "It usually reads low, and it failed its check on films. For about 55 bulk oxide glasses at room temperature, it gave a median 0.8 of the measured value, and 0.65 to 1.1 for eight in ten. About a quarter of those were measured as diffusivities, which we multiplied by our own heat capacities. For 19 oxide and nitride films the median was 0.8 too, but that range was 0.5 to 1.6, and it predicted the changes between one laboratory's films no better than assuming none. In–Zn and In–Ga–Zn oxides read 0.45 to 0.75, and no oxide of Hf or Zr could be checked. Other temperatures are nearly unchecked, and the cold values can be much lower still, as Si₃N₄'s was at 100 K.", "at_300_k_w_per_m_k": 0.622, "along_x_y_and_z_at_300_k_w_per_m_k": [0.604, 0.643, 0.618], "by_temperature_w_per_m_k": {"100 K": 0.352, "150 K": 0.462, "200 K": 0.535, "250 K": 0.586, "300 K": 0.622, "400 K": 0.668, "500 K": 0.695, "600 K": 0.711}}, "dielectric_response": {"method": "Perturbation theory in r²SCAN+rVV10 by our DFT code, on a shifted 2×2×2 mesh, with the ions' part from the harmonic modes at Γ. One soft mode can dominate that part in a cell.", "known_error": "These weren't themselves checked against measurements. In 356 oxide cells both constants were a median 2% above those of a method in VASP, whose static constant erred by about 25% against measured oxides. That one was 1.6 to 1.8 times too high for five of nine films with much La or Zr, and only 0.4 to 0.6 of the four highest measured constants, those of Nb₂O₅, SrTa₂O₆, LaLuO₃ and a bismuth borate.", "electronic_dielectric_constant": 3.42, "static_dielectric_constant": 10.2, "mean_born_charges_e": {"Ga": 3.0, "O": -1.88, "Si": 3.31, "Sn": 3.9}}, "run_times": ["r²SCAN+rVV10 relaxation, perturbation theory with a field and Allen–Feldman sums in our DFT code (99 atoms): 575 s on 16 vCPUs (AMD EPYC)."]}